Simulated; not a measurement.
{"formula": "BiVS2", "space_group": "P-1", "property": "altermagnetism and spin splitting", "method": {"name": "r²SCAN", "program": "dft", "known_error": "Its classing of a given order agreed with a second analysis for all 137 antiferromagnets in our tests, so it is as sure as the calculated order and structure."}, "notes": ["These values belong to the calculated collinear order, which may well not be the real one, and another order would have others.", "In the calculated order, spins are opposed in all of the V–V pairs at 3.38 Å and in none at 3.42 Å. The real crystal's pattern can be another.", "The values leave out spin–orbit coupling.", "The remaining notes are on the crystal's structure and ground state.", "Without a U, r²SCAN can turn an insulating sulfide or selenide with moments into a metal, as r²SCAN did GaV₄S₈ in our tests, though most such metals had no gap in HSE06 either.", "r²SCAN can give a metal moments that are too large, or that the real one lacks, and can choose the wrong order."], "structure": {"cell": {"a": 3.418, "b": 6.144, "c": 8.475, "alpha": 78.71, "beta": 88.47, "gamma": 89.93}, "sites": [["Bi", "2i", 0.1832, 0.2544, 0.4893], ["V", "2i", 0.2523, 0.7625, 0.0021], ["S", "2i", 0.2339, 0.375, 0.1565], ["S", "2i", 0.2563, 0.1299, 0.8304]], "relaxed_in": "r²SCAN", "starting_structure": "a calculated one from the Alexandria database"}, "values": {"is_altermagnet": false, "largest_spin_moment_within_a_sphere_μB": 1.62}, "ground_state": {"method": "r²SCAN", "program": "dft", "energy_above_hull_meV_per_atom": 53, "magnetic_order": "antiferromagnetic"}, "notes_on_the_results": {"notes": ["It isn't an altermagnet, since a translation takes one spin's atoms to the other's, which makes the two spins' bands the same at every k-point. None of the orders that were searched is one."]}}